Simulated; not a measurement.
{"series": "Guests put into the same voids of amorphous TiN, in which only the guest changes", "guest": "Sn", "host": "amorphous TiN", "what": "One extra Sn atom, put in turn into each cell's roomiest void and the roomiest that lies 4.5 Å or more from that, and the lowest way that was found out of the place in which it comes to rest. That can be the site of a host atom, which it has pushed away. These are single hops, often uphill or with neighbours moving too, and not a path across the film.", "method": "Plane-wave PAW DFT in our DFT code, in neutral cells at the host's own lattice, with a Gaussian smearing of 0.1 eV and no vibrational terms. r²SCAN relaxed the atoms to about 0.025 eV/Å, and ran climbing-image elastic bands to 0.06, at the one k-point (¼, ¼, ¼) and without the program's default test that a top has only one unstable direction. Its energies are single points with a search for lower electronic states, on a shifted 2×2×2 mesh, with a smooth cutoff centred on 510 eV, and are extrapolated to no smearing. PBEsol and RPBE have the same structures, scaled to the host's volume in that functional, with no relaxation or search of their own, so a very low barrier can come out negative. They start from r²SCAN's state, or for a foreign guest from V to Ni afresh, with a moment on it.", "search": "The learned potential PET-MAD-S 1.6 let the guest fall, up to six times, to any lower state that it found within 2 Å or behind a barrier under 0.3 eV. It then pulled it in up to 16 directions until it rested in a well 2 Å or more away, and relaxed up to six of those paths. r²SCAN ran up to four of the lowest. From r²SCAN's start, another learned potential then made bands to up to 32 points around the guest, and r²SCAN ran up to three of the lowest. Where r²SCAN met a lower start, both searches proposed again from there, for up to six rounds in all. r²SCAN's lowest band from the last start that moves the guest 1.8 Å or more is given, with any that ends in a well preferred. In 2 of the voids a like guest's result pointed to a much lower path or site, so its path, or its whole structure with this guest in its place, was tried too, with more rounds from any lower start. ", "definitions": "The solution energy is the cell's with the guest, less the host's and that of an atom of the guest's element. Where the host relaxed to a lower state once the guest was taken out, that state is the reference (host_settled_by_eV). The barrier is the path's top over its start, and the top over the element is the sum of those two. Any settling of the glass along the path counts in its top and end. Where the guest's resting place includes the chief moves of a still lower state, which the same cell reached once a guest was taken out in another run, that one is the reference (host_settled_in_another_run_by_eV). An element's reference is its crystal, relaxed in each functional: white (β) Sn. A rate is (kT/h) exp(−barrier/kT), with that prefactor assumed, for a guest that is already at the start. It ignores the hop back, and so is no rate of diffusion. Neighbours lie within 0.45 Å of the sum of the two covalent radii. Charges and volumes are Bader's, and are null where the program warned of unstable basins at or beside the guest, and for Be, whose charges proved erratic. Moments are Hirshfeld's, and in a host that is otherwise no magnet a small one on the cell alone may be an artefact. atoms_near lists those within 3.6 Å of the guest, by their x, y and z from it in Å. band is at the one k-point, and gives each image's distance of the guest from its start in Å, and its energy in eV. Of the other bands, an unfinished one was usually stopped as too high, so its top is no saddle, and one to no well ends under 0.05 eV below its top. band's_warnings are the program's own codes. estimated_change_at_a_relaxed_volume_eV comes from the pressures and the bulk modulus, and isn't included in any value.", "lab_check": "This missed its check. It rests on three loose measurements of Cu's activation energy, with a mark of 25% on average. The last probably includes the energy of solution, and our mean top over the element is 58% under it. We found no value that we could use for amorphous Ta–N, Ta–Si–N, Ti–Si–N, W–N or a carbide. In 32 scored cases in metallic glasses the same barrier was on average 53% off, and too low in all. So these single hops' barriers and rates shouldn't be taken for those of long-range diffusion. No solution energy was checked.", "known_errors": "Sites differ, so in nitrides and carbides a case's mean solution energy has a standard error of about 0.24 eV (34% of its typical size), and its mean barrier one of 0.23 eV (18%). In other hosts those are 0.16 eV (26%) and 0.18 eV (16%). A missed path leaves a barrier too high, and a missed site leaves a solution energy too high and usually its barrier too low. A settling of the glass that no run exposed counts as binding, and leaves a solution energy too low. The later rounds of the search lowered the first round's top by over 0.1 eV in 161 of 791 voids. In 5% of hops the motion across the top is chiefly the host's, so the barrier of the guest's own step may differ. In 15 cases, a search twice as hard from another seed moved 90 solution energies by a mean of 0.24 eV (31% of their mean size): 22 down and 14 up by over 0.1 eV, and at worst by 2.0. It moved 88 barriers by a mean of 0.29 eV (22% of their mean size): 22 down and 24 up by over 0.1 eV, and at worst by 2.5. It moved those 15 cases' mean barriers by a mean of 0.16 eV (12% of their mean size). Going from the one k-point to the mesh moved 1309 barriers of voids and vacancies by a mean of 0.05 eV (5% of their mean size), and a 3×3×3 mesh then moved 16 voids' barriers by a mean of 0.02 eV (1% of their mean size). VASP's r²SCAN, on the same structures, differed from 23 barriers by a mean of 0.005 eV (0.5% of their mean size). The test of a top's order left 13 voids' barriers unchanged, 12 of them in metallic glasses. Three more, in trial cells of nitrides, gave no comparison, as the repeat found a lower start. No larger cell was tried.", "the_host": {"cells": "2 periodic cells with no surface, chosen from four or five for a low energy and no strong Bragg peak, though so small a cell can be partly ordered or demixed. Learned potentials quenched them from the melt (PET-MAD-S 1.6 at about 700 and 2000 K/ps), with springs to keep hot anions from pairing. The learned PET-MAD-S 1.6 annealed each briefly and kept whichever of 340 or more local disturbances, swaps of unlike atoms among them, lowered it, and r²SCAN relaxed it to about zero stress. Such a glass can still settle further, and a deposited film can be more porous, less pure or crystalline.", "atoms_in_a_cell": {"N": 60, "Ti": 60}, "in_r²SCAN_without_spin": {"density_g_cm3": 4.77, "one_cell's_rough_bulk_modulus_GPa": 200, "states_at_the_Fermi_level_per_eV_and_atom": 0.4, "mean_Bader_charges_e": {"N": -1.73, "Ti": 1.73}}}, "over_the_voids": {"solution_energy_eV": {"count": 3, "mean": {"r²SCAN": 1.68, "PBEsol": 1.33, "RPBE": 1.75}, "r²SCAN's_range": [-0.01, 2.58], "r²SCAN's_standard_error": 0.85, "methods'_agreement_beyond_0.05_eV": {"on_each_member's_sign": {"agree": 2, "disagree": 1}, "on_each_pair's_order": {"agree": 2, "disagree": 1}}}, "barrier_eV": {"count": 3, "mean": {"r²SCAN": 2.06, "PBEsol": 1.91, "RPBE": 1.86}, "r²SCAN's_range": [1.63, 2.87], "r²SCAN's_standard_error": 0.41, "methods'_agreement_beyond_0.05_eV": {"on_each_member's_sign": {"agree": 3, "disagree": 0}, "on_each_pair's_order": {"agree": 2, "disagree": 1}}}, "top_over_the_element_eV": {"count": 3, "mean": {"r²SCAN": 3.74, "PBEsol": 3.24, "RPBE": 3.61}, "r²SCAN's_range": [2.86, 4.22], "r²SCAN's_standard_error": 0.44, "methods'_agreement_beyond_0.05_eV": {"on_each_member's_sign": {"agree": 3, "disagree": 0}, "on_each_pair's_order": {"agree": 2, "disagree": 1}}}}, "voids": [{"cell": 1, "doubts": ["Some of these results are doubtful; see the notes after them."], "solution_energy_eV": {"r²SCAN": 2.47, "PBEsol": 2.18, "RPBE": 2.56}, "end_over_start_eV": {"PBEsol": 0.38, "RPBE": 0.34}, "log10_of_the_hop's_rate_per_s": {"100 °C": {"r²SCAN": -9.6, "PBEsol": -8.8, "RPBE": -5.9, "spread": 3.7}, "400 °C": {"r²SCAN": 0.7, "PBEsol": 1.1, "RPBE": 2.7, "spread": 2.0}}, "in_r²SCAN": {"start's_distance_from_the_void_Å": 0.6, "at_the_start": {"neighbours": {"N": {"count": 1, "shortest_Å": 2.15, "mean_Å": 2.15}, "Ti": {"count": 10, "shortest_Å": 2.56, "mean_Å": 2.98}}, "charge_e": -0.34, "volume_Å³": 23.5, "moment_μB": 0.0, "atoms_near": "N -0.05 -2.15 -0.07; Ti -1.30 2.10 -0.67; N 1.79 -0.22 -1.97; Ti 1.70 1.46 1.47; Ti -1.21 -1.94 1.68; Ti -1.74 -1.94 -1.23; Ti -1.06 1.08 2.49; N -0.35 2.62 1.40; Ti 2.97 -0.55 -0.22; Ti 1.29 -2.19 -1.75; Ti 1.72 1.94 -1.73; N 2.70 -0.40 1.76; N -1.89 1.12 -2.41; Ti 1.56 -2.68 1.15; N 3.08 1.47 -0.10; Ti -3.30 0.30 -0.84; N -2.94 -1.74 0.56; N 0.55 0.64 3.48; N -0.46 -1.78 -3.08"}, "host_atoms_displaced_over_1_Å_at_the_start": {"N": 1}, "rise_in_the_cell's_pressure_on_insertion_GPa": 2.62, "estimated_change_at_a_relaxed_volume_eV": {"solution_energy": -0.14, "barrier": -0.13}, "at_the_top": {"neighbours": {"N": {"count": 2, "shortest_Å": 2.17, "mean_Å": 2.34}, "Ti": {"count": 8, "shortest_Å": 2.57, "mean_Å": 2.81}}, "charge_e": -0.09, "volume_Å³": 20.7, "moment_μB": 0.0}, "moving_most_across_the_top": "N, 3.3 Å from the guest", "at_the_end": {"neighbours": {"N": {"count": 1, "shortest_Å": 2.42, "mean_Å": 2.42}, "Ti": {"count": 9, "shortest_Å": 2.64, "mean_Å": 2.8}}, "charge_e": -0.85, "volume_Å³": 23.1, "moment_μB": 0.0}, "jump_Å": 3.17, "neighbours_left_behind": 8, "other_atoms_that_moved_over_1_Å": ["N 3.0", "N 2.7", "Ti 1.5", "Ti 1.3", "Ti 1.2", "Ti 1.1"], "band": [[0.0, 0.0], [0.6, 0.69], [1.6, 1.45], [1.8, 1.44], [1.7, 1.48], [1.7, 1.73], [1.9, 0.9], [1.9, 0.14], [2.2, 0.69], [3.0, 0.73], [3.2, 0.4]], "band's_warnings": ["neb_end_point"], "other_bands'_tops_eV": ["2.54", "4.05 (unfinished)"], "moved_with_spin": false, "rise_in_the_cell's_pressure_from_start_to_top_GPa": 1.06}, "notes_on_the_results": {"doubts": ["The motion across the top is chiefly that of other atoms, so the barrier of the hopping atom's own step may differ."]}}, {"cell": 1, "no_barrier": "The cell has largely crystallised around this guest, so this place gives no value."}, {"cell": 2, "doubts": ["Some of these results are doubtful; see the notes after them."], "solution_energy_eV": {"r²SCAN": -0.01, "PBEsol": -0.28, "RPBE": 0.22}, "barrier_eV": {"r²SCAN": 2.87, "PBEsol": 2.7, "RPBE": 2.5}, "top_over_the_element_eV": {"r²SCAN": 2.86, "PBEsol": 2.42, "RPBE": 2.72}, "end_over_start_eV": {"r²SCAN": 2.67, "PBEsol": 2.57, "RPBE": 2.36}, "log10_of_the_hop's_rate_per_s": {"100 °C": {"r²SCAN": -25.9, "PBEsol": -23.6, "RPBE": -20.9, "spread": 5.0}, "400 °C": {"r²SCAN": -8.4, "PBEsol": -7.1, "RPBE": -5.6, "spread": 2.8}}, "host_settled_by_eV": {"r²SCAN": 0.54}, "in_r²SCAN": {"start's_distance_from_the_void_Å": 0.8, "at_the_start": {"neighbours": {"Ti": {"count": 9, "shortest_Å": 2.7, "mean_Å": 3.02}}, "charge_e": -0.95, "volume_Å³": 27.9, "moment_μB": 0.0, "atoms_near": "N -0.78 2.35 0.75; Ti 2.30 0.74 1.22; Ti 1.68 -2.14 0.51; Ti 0.66 2.66 -0.77; Ti -2.21 1.89 -0.54; Ti 0.50 -1.96 -2.18; N -1.34 -1.43 -2.30; Ti -1.47 -1.96 1.79; N -0.80 2.12 -2.05; Ti 2.59 -0.17 -1.72; N -2.65 -1.69 0.20; N 0.40 -2.51 2.18; N 0.33 -3.27 -0.68; Ti -0.36 0.57 -3.32; Ti -1.66 1.48 2.57; Ti 1.12 -0.89 3.23; Ti -1.70 -3.00 -0.80; N 2.06 2.81 0.86"}, "host_atoms_displaced_over_1_Å_at_the_start": {"N": 3, "Ti": 4}, "rise_in_the_cell's_pressure_on_insertion_GPa": 1.38, "estimated_change_at_a_relaxed_volume_eV": {"solution_energy": -0.08, "barrier": -0.25}, "at_the_top": {"neighbours": {"N": {"count": 1, "shortest_Å": 2.49, "mean_Å": 2.49}, "Ti": {"count": 5, "shortest_Å": 2.65, "mean_Å": 2.78}}, "charge_e": -0.24, "volume_Å³": 26.1, "moment_μB": 0.0, "atoms_near": "N 1.52 -1.37 -1.43; N -1.33 -2.19 -0.18; N -1.18 2.30 0.32; Ti -2.21 0.81 -1.21; Ti 0.54 -2.62 -0.07; Ti 0.64 2.35 1.20; Ti 2.61 -0.77 0.37; Ti -2.27 1.34 1.65; N -0.44 1.22 2.89; N -1.94 -0.35 -2.74; Ti 1.55 0.47 3.04; Ti -0.73 3.14 -1.37; Ti -3.19 -1.38 0.56"}, "moving_most_across_the_top": "the guest", "at_the_end": {"neighbours": {"N": {"count": 1, "shortest_Å": 2.21, "mean_Å": 2.21}, "Ti": {"count": 7, "shortest_Å": 2.65, "mean_Å": 2.94}}, "charge_e": -0.13, "volume_Å³": 25.2, "moment_μB": 0.0}, "jump_Å": 2.93, "neighbours_left_behind": 5, "other_atoms_that_moved_over_1_Å": ["Ti 2.0"], "band": [[0.0, 0.0], [0.0, 0.22], [0.1, 0.54], [0.1, 0.7], [0.0, 0.8], [0.3, 1.1], [0.8, 1.61], [1.4, 2.35], [2.2, 2.86], [2.9, 2.71]], "other_bands'_tops_eV": ["2.91", "5.18 (unfinished)", "6.04 (unfinished)"], "proposed_paths_that_gave_no_band": 1, "moved_with_spin": false, "rise_in_the_cell's_pressure_from_start_to_top_GPa": 1.96}, "notes_on_the_results": {"doubts": ["The host settled by 0.5 eV around this guest, so its cell is no longer quite the one that other guests met."]}}, {"cell": 2, "took_the_site_of_a_host_atom": "Ti", "solution_energy_eV": {"r²SCAN": 2.58, "PBEsol": 2.08, "RPBE": 2.46}, "barrier_eV": {"r²SCAN": 1.63, "PBEsol": 1.43, "RPBE": 1.7}, "top_over_the_element_eV": {"r²SCAN": 4.22, "PBEsol": 3.52, "RPBE": 4.16}, "end_over_start_eV": {"r²SCAN": 1.34, "PBEsol": 1.16, "RPBE": 1.51}, "log10_of_the_hop's_rate_per_s": {"100 °C": {"r²SCAN": -9.2, "PBEsol": -6.5, "RPBE": -10.0, "spread": 3.5}, "400 °C": {"r²SCAN": 0.9, "PBEsol": 2.4, "RPBE": 0.5, "spread": 1.9}}, "host_settled_in_another_run_by_eV": {"r²SCAN": 0.33}, "in_r²SCAN": {"start's_distance_from_the_void_Å": 2.1, "at_the_start": {"neighbours": {"N": {"count": 1, "shortest_Å": 2.23, "mean_Å": 2.23}, "Ti": {"count": 8, "shortest_Å": 2.75, "mean_Å": 2.97}}, "charge_e": -0.2, "volume_Å³": 24.2, "moment_μB": 0.0, "cell's_moment_μB": 0.6, "atoms_near": "N 1.63 -0.70 -1.35; Ti 0.15 -1.43 2.35; Ti -0.61 2.23 -1.50; N -2.73 -0.78 0.06; Ti -1.47 -2.34 -0.65; N 1.96 -1.13 1.74; Ti -0.04 -0.62 -2.82; Ti -2.43 0.26 -1.62; Ti 2.91 -0.47 0.18; N -2.25 2.00 -0.29; N 0.39 3.10 0.06; N 0.09 0.24 3.25; N -1.21 -2.73 1.43; Ti 2.31 0.94 -2.19; Ti 1.49 -2.66 -1.31; Ti -3.10 0.97 1.22; N -1.13 1.14 -3.10; N 3.22 1.42 -0.35"}, "host_atoms_displaced_over_1_Å_at_the_start": {"N": 1, "Ti": 1}, "rise_in_the_cell's_pressure_on_insertion_GPa": 3.81, "estimated_change_at_a_relaxed_volume_eV": {"solution_energy": -0.44, "barrier": 0.28}, "at_the_top": {"neighbours": {"N": {"count": 2, "shortest_Å": 2.25, "mean_Å": 2.29}, "Ti": {"count": 8, "shortest_Å": 2.63, "mean_Å": 2.99}}, "charge_e": 0.28, "volume_Å³": 21.2, "moment_μB": 0.0, "atoms_near": "N 1.28 -1.85 0.04; N -1.92 -1.06 0.78; Ti -0.47 -2.46 0.80; Ti 0.74 1.43 2.24; N -0.25 2.60 0.90; Ti -0.47 0.66 -2.67; N 2.23 1.72 0.94; N -0.14 2.35 -1.80; Ti 2.39 -1.03 1.51; Ti 1.27 2.73 -0.52; Ti 2.28 -1.32 -1.58; Ti -1.69 2.63 -0.54; N 0.57 -1.34 -2.93; N -2.51 1.14 -1.92; Ti -2.68 0.13 2.11; N -1.04 0.64 3.21; Ti -3.45 0.17 -0.44; N 2.72 0.51 -2.13; N -2.89 1.78 0.95"}, "moving_most_across_the_top": "N, 3.0 Å from the guest", "at_the_end": {"neighbours": {"N": {"count": 2, "shortest_Å": 2.2, "mean_Å": 2.22}, "Ti": {"count": 8, "shortest_Å": 2.72, "mean_Å": 2.94}}, "charge_e": 0.34, "volume_Å³": 20.0, "moment_μB": 0.0}, "jump_Å": 2.01, "neighbours_left_behind": 6, "other_atoms_that_moved_over_1_Å": ["N 1.6", "N 1.3", "Ti 1.1"], "band": [[0.0, 0.0], [0.7, 0.66], [1.3, 0.63], [1.9, 1.26], [1.9, 1.49], [2.0, 1.64], [2.0, 1.33]], "band's_warnings": ["neb_end_point"], "other_bands'_tops_eV": ["2.25 (unfinished)"], "moved_with_spin": false, "rise_in_the_cell's_pressure_from_start_to_top_GPa": -1.81}}], "run_times": ["a search for paths on the learned potential PET-MAD-S 1.6 (121 atoms): 6,289 s on 16 vCPUs (AMD EPYC).", "r²SCAN relaxations and elastic bands in our DFT code, for a guest in a void, 7 runs (121 atoms): 446 to 16,013 s each on 16 vCPUs (AMD EPYC, AMD EPYC 9755, Intel Xeon).", "searches for saddles and their ends with a learned potential, and not DFT, 6 runs (121 atoms): 24 to 83 s each on one shared H100.", "r²SCAN relaxations and elastic bands in our DFT code, for a guest in a void, 7 runs (121 atoms): 18 to 54 s each on one H100.", "searches for lower electronic states, and single points in r²SCAN, PBEsol and RPBE, in our DFT code, 3 runs (120 to 121 atoms): 63 to 96 s each on one H100.", "a search for paths on the learned potential PET-MAD-S 1.6, 2 runs (121 atoms): 1,296 to 3,694 s each on 4 vCPUs (AMD EPYC, AMD EPYC 9755).", "searches for lower electronic states, and single points in r²SCAN, PBEsol and RPBE, in our DFT code, 3 runs (120 to 121 atoms): 1,403 to 3,842 s each on 16 vCPUs (AMD EPYC, AMD EPYC 9755).", "r²SCAN relaxation of an element's crystal in our DFT code (2 atoms): 33 s on 8 vCPUs (AMD EPYC).", "PBEsol relaxation of an element's crystal in our DFT code (2 atoms): 26 s on 8 vCPUs (AMD EPYC).", "RPBE relaxation of an element's crystal in our DFT code (2 atoms): 28 s on 8 vCPUs (AMD EPYC).", "searches for lower electronic states, and single points in r²SCAN, PBEsol and RPBE, in our DFT code, 2 runs (120 atoms): 33 to 42 s each on one H200."]}